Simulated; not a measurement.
{"formula": "La2ZnPtO6", "space_group": "P2_1/c", "property": "band gap's change with temperature", "method": {"name": "the non-adiabatic theory of Allen, Heine and Cardona, with r²SCAN's electrons and harmonic phonons from displaced atoms in a supercell, and a learned potential's thermal expansion", "program": "VASP 6.6.1, with our DFT code for the Born charges, the electronic permittivity and the expansion's effect on the gap; UPET 0.3.1 for the learned potentials; phonopy 4.13.0 to test the phonons; and our own scripts for the force constants, the longest polar waves, Fröhlich's estimate and the expansion", "known_error": "In our tests on tetrahedral group IV, III–V and II–VI semiconductors, 12 slopes near 300 K were typically 12% off measurement, mostly too gentle, and 15 zero-point shifts 40% off (most against the values in Miglio et al., arXiv:2011.12765), mostly too large in size, but other crystals may err far more: in LiH the method missed nearly all of the gap's measured fall from 0 to 300 K."}, "notes": ["Each shift, and each change of the cell, is from the static crystal, whose atoms are at rest. A band edge's shift is positive upward in energy. The edges' wave vectors are the ground state's, and a real or warm crystal may order its valleys otherwise. Excitons, spin–orbit coupling and the phonons' anharmonicity are left out.", "The thermal expansion is by the quasi-harmonic approximation to first order, in the learned potential PET-MAD, on a structure that the potential relaxed and DFT didn't. Its strains are put on the cell that is given, and DFT gives their effect on the gap.", "Such potentials' expansions are typically 10 to 20% off measurement, and sometimes far more, and they often err on which axis expands more.", "The phonons were calculated in one supercell, of 80 atoms and with one wave vector for its electrons, and interpolated to a mesh of 16×16×8, with a correction for longer polar waves.", "A broadening of the levels by 20 meV leaves the polar phonons' part of the slope unsure by about 20%, and usually too steep.", "r²SCAN puts the empty f bands of La too low, so its conduction edge may have more f character than the real one, and shift differently.", "With Pt, spin–orbit coupling can change an edge and its shift.", "Fröhlich's binding, αħω, is what the field of the polar phonons alone would give a carrier at its band edge, and is only for comparison. Its mass is the square of the mean of √m over directions and over the edge's bands, a polar phonon's energy from the edge.", "A band edge's k is in the reciprocal vectors of the cell that is given.", "The gap at 300 K is the ground state's gap without spin–orbit coupling plus the shift, so it has that gap's error.", "The remaining notes are on the crystal's structure and ground state.", "The gap of an oxide of Zn, Cd, In or tetravalent Sn in r²SCAN is often half the real one."], "caution": "Some of these results are doubtful; see the notes after them.", "values": {"slope_at_300_K_meV_per_K": -0.64, "zero_point_shift_meV": -374, "shift_at_300_K_meV": -471, "change_from_0_to_300_K_meV": -97, "band_gap_at_300_K_in_r²SCAN_eV": 1.63, "by_vibrations_at_a_fixed_lattice": {"slope_at_300_K_meV_per_K": -0.59, "zero_point_shift_meV": -355, "shift_at_300_K_meV": -444}, "by_thermal_expansion": {"slope_at_300_K_meV_per_K": -0.05, "zero_point_shift_meV": -19, "shift_at_300_K_meV": -27}, "valence_edge_at_a_fixed_lattice": {"at": "the zone-boundary point k = (0.5, 0.5, −0.5)", "slope_at_300_K_meV_per_K": 0.21, "zero_point_shift_meV": 157, "shift_at_300_K_meV": 188}, "conduction_edge_at_a_fixed_lattice": {"at": "Γ", "slope_at_300_K_meV_per_K": -0.37, "zero_point_shift_meV": -197, "shift_at_300_K_meV": -256}, "frohlich_coupling": {"hole": 3.0, "electron": 2.3}, "frohlich_binding_meV": {"hole": 152, "electron": 118}, "frohlich_mass_m_e": {"hole": 2.0, "electron": 1.2}, "mean_electronic_permittivity": 5.8, "mean_static_permittivity": 20.3, "mean_polar_phonon_meV": 51, "mean_phonon_meV": 38, "rms_displacement_along_one_axis_pm": {"O": {"0 K": 5.8, "300 K": 8.6}, "Zn": {"0 K": 4.0, "300 K": 7.4}, "La": {"0 K": 3.4, "300 K": 7.5}, "Pt": {"0 K": 2.5, "300 K": 5.5}}, "volume_change_in_a_learned_potential_percent": {"0 K": 0.59, "300 K": 0.95}, "axes_change_at_300_K_in_a_learned_potential_percent": {"a": 0.7, "b": -0.25, "c": 0.56}}, "structure": {"cell": {"a": 5.591, "b": 5.7, "c": 9.703, "beta": 125.19}, "sites": [["La", "4e", 0.2607, 0.0494, 0.7495], ["Zn", "2a", 0, 0, 0], ["Pt", "2d", 0.5, 0, 0.5], ["O", "4e", 0.1648, 0.0213, 0.2525], ["O", "4e", 0.2553, 0.7037, 0.0464], ["O", "4e", 0.3462, 0.2106, 0.0475]], "relaxed_in": "r²SCAN", "starting_structure": "a calculated one from the Open Quantum Materials Database"}, "ground_state": {"method": "r²SCAN", "program": "our DFT code", "energy_above_hull_meV_per_atom": 0, "band_gap_eV": 2.1, "band_gap_with_spin_orbit_eV": 2.0, "magnetic_order": "none"}, "notes_on_the_results": {"notes": ["A second learned potential, PET-OMat, gives its own expansion, likewise of a structure that it relaxed, which moves the gap by −23 meV at 0 K and −41 meV at 300 K, with a slope of −0.094 meV/K.", "Halving that mesh moves the shifts at 0 and 300 K by 8 and 8 meV, and the slope by 0.01 meV/K.", "Another valley lies close to the conduction edge, and may shift differently.", "In VASP's runs for the vibrations, the gap between the wave vectors of the ground state's edges is 2.05 eV before any shift."]}, "run_times": {"this_property": ["Our DFT code, r²SCAN single point (20 atoms, 75 k-points): 16 s on 4 vCPUs (AMD EPYC).", "Our DFT code, r²SCAN single point, 7 runs (20 atoms, 150 k-points): 9 to 13 s each on 16 vCPUs, summing to 77 s.", "Our DFT code, r²SCAN DFPT permittivity and Born charges with their ground state (20 atoms, 75 k-points, further k-points of its own for the field's response): 26 s on 16 vCPUs (AMD EPYC).", "The learned potential PET-MAD, relaxation, and quasi-harmonic phonons in supercells (20-atom unit cell): 3.1 min on 16 vCPUs (AMD EPYC).", "Our DFT code, r²SCAN single point with band energies, 7 runs (20 atoms, 36 k-points, bands at 59 k-points): 8 to 14 s each on 16 vCPUs (AMD EPYC), summing to 77 s.", "The learned potential PET-OMat, relaxation, and quasi-harmonic phonons in supercells (20-atom unit cell): 2.0 min on 16 vCPUs (AMD EPYC).", "Our DFT code, r²SCAN single point with band energies, 5 runs (20 atoms, 36 k-points): from 14 s to 15 s (both of those: bands at 10 k-points) on 4 vCPUs (AMD EPYC), summing to 72 s."]}}